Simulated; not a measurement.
{"formula": "K2AgZnCl5", "space_group": "Cmc2_1", "property": "spin–orbit splittings at the band edges", "method": {"name": "r²SCAN with spin–orbit coupling", "program": "dft", "known_error": "In our tests on 11 semiconductors with no atom heavier than tellurium, r²SCAN's split-off energies were typically 5% under the measured ones (in Carrier and Wei, arXiv:cond-mat/0403409), while its gaps are usually too narrow, and its spin splittings have had only one test against measurement (Sakano et al., arXiv:1205.3005)."}, "notes": ["The bands, and so the gap, were made self-consistent with spin–orbit coupling, with no atom moved.", "Coordinates of k are in the reciprocal axes of the conventional cell.", "The remaining notes are on the crystal's structure and ground state.", "r²SCAN+rVV10 puts Cu's and Ag's filled d levels too high, so such a compound's gap is typically 1 to 2 eV too narrow, and can close."], "structure": {"cell": {"a": 3.961, "b": 18.058, "c": 12.556}, "sites": [["K", "4a", 0, 0.1317, 0], ["K", "4a", 0, 0.1249, 0.368], ["Ag", "4a", 0, 0.2273, 0.7131], ["Zn", "4a", 0, 0.4365, 0.1196], ["Cl", "4a", 0, 0.044, 0.713], ["Cl", "4a", 0, 0.2965, 0.3473], ["Cl", "4a", 0, 0.3164, 0.0612], ["Cl", "4a", 0, 0.3684, 0.6853], ["Cl", "4a", 0, 0.4974, 0.9631]], "relaxed_in": "r²SCAN+rVV10", "starting_structure": "a calculated one from the Alexandria database"}, "values": {"r²SCAN_gap_without_the_coupling_eV": 2.97, "r²SCAN_gap_with_the_coupling_eV": 2.95, "valence_top_at": "near k = (0.03, 0.92, 0)", "conduction_bottom_at": "Γ", "valence_spin_splitting_meV": 15, "valence_spin_splitting_coefficient_α_eV_Å": 0.18, "conduction_spin_splitting_meV": 0, "conduction_spin_splitting_coefficient_α_eV_Å": "under 0.05"}, "ground_state": {"method": "r²SCAN+rVV10", "program": "dft", "energy_above_hull_meV_per_atom": 30, "magnetic_order": "none"}, "notes_on_the_results": {"notes": ["Without the coupling, neither edge is a threefold level that lies clear of the other bands, so no split-off energy is given.", "Spins at the valence edge: the band's two branches lie 15 meV apart. The edge lies 0.053 Å⁻¹ from the zone-boundary point k = (0, 1, 0), where time reversal makes them meet, and 2.7 meV higher than the band there. Near that point they part by 2αk, with a linear coefficient α of 0.18 eV Å along [1 0 0] and next to nothing across it. The spins keep mostly to one axis, along [0 1 0]. Their component along it makes up 100% of their squared length, with each direction of k weighted by its splitting squared. Rashba's pattern makes up 52% of the spins' squared length, with the same weights.", "Spins at the conduction edge: the band's two branches lie within 1 meV of each other. Near Γ they have no splitting that is linear in k, or one with a coefficient under 0.05 eV Å."]}, "run_times": {"this_property": ["r²SCAN single point, 2 runs (18 atoms): 28 s (24 k-points) and 52 s (80 k-points) on 4 vCPUs (Intel Xeon).", "r²SCAN single point with band energies (18 atoms, 24 k-points, bands at 48 k-points): 15 s on 16 vCPUs (Intel Xeon).", "r²SCAN single point with band energies (18 atoms, 24 k-points, bands at 8 k-points): 45 s on 4 vCPUs (Intel Xeon).", "r²SCAN+SOC single point with band energies (18 atoms, 24 k-points, with a search for the band edges over many further k-points): 4.1 min on 16 vCPUs (Intel Xeon).", "Together these used 78 vCPU-minutes."]}}